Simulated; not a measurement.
{"formula": "ErPdAs", "space_group": "Pnma", "property": "dilute substitutional solute", "of": {"solute": "Cu"}, "method": {"name": "r²SCAN supercell, relaxed in a fixed cell and corrected for its strain", "program": "our DFT code", "known_error": "In pure non-magnetic metals, plain r²SCAN missed 22 measured heats of solution by 0.13 eV on average and up to 0.5, 32 changes of volume by 0.6 Å³ and up to 3.8, with transition metals' the worst, and 18 bindings with a vacancy by 0.07 eV and up to 0.2, and all three heats at saturation were 0.3 to 0.7 eV too high; no compound was checked."}, "notes": ["One atom of Cu took the place of one of Pd or Er or As in a supercell of 48 atoms that repeats every 10.5 Å, and the atoms were relaxed in the fixed cell. Each of three unlike sites was calculated.", "No site between the atoms was calculated. Each cell was relaxed again after the Cu had been pushed 0.3 Å off its place, so that no symmetry could hold it. That gained no more than 0.02 eV. A lower form may still have been missed. Zero-point motion and the entropy of vibrations are left out. The 4f electrons of Er are held in the core, so their moments are left out, and their number can't change.", "The remaining notes are on the crystal's structure and ground state.", "Er is calculated as trivalent, with its 4f electrons held in the core, so their moment and levels are left out. Its PAW file is pslibrary's, regenerated with an added f projector that was set by agreement with VASP."], "caution": "Some of these results are doubtful; see the notes after them.", "values": {"heat_of_solution_from_its_element_eV": null, "heat_of_solution_at_saturation_eV": null, "change_of_volume_Å3_per_solute_atom": null}, "structure": {"cell": {"a": 6.998, "b": 4.072, "c": 7.88}, "sites": [["Er", "4c", 0.0338, 0.25, 0.1926], ["Pd", "4c", 0.1408, 0.25, 0.5632], ["As", "4c", 0.2441, 0.25, 0.8794]], "relaxed_in": "r²SCAN", "starting_structure": "a calculated one from the Materials Project"}, "ground_state": {"method": "r²SCAN", "program": "our DFT code", "energy_above_hull_meV_per_atom": 3, "magnetic_order_without_4f_moments": "none"}, "notes_on_the_results": {"notes": ["With the Cu on Er, a check fails. It seems to shift the Fermi level of so small a supercell, which can make its energy far too high. So the numbers below are only as calculated, and none counts as a value.", "Its heat of solution on Pd is 1.05 eV, counted from fcc Cu (space group Fm-3m). That is for the growth of the host that favours the solute most, with a chemical potential, counted from the element at 0 K, of −0.36 eV for Pd, in equilibrium with solid ErAs from the Materials Project and solid ErPd₅As from Alexandria. The heat would be 1.14 eV on Er and 1.67 eV on As, in the growth that favours each. So those differences needn't be site preferences. The Cu prefers the site of Pd to that of Er by 0.09 eV where the host is grown poorest in Pd or Er, and the site of Pd to that of Er by 0.49 eV where it is poorest in As. At saturation the heat on Pd is 1.06 eV, with chemical potentials, counted from the elements at 0 K, of −0.01 eV for Cu and −0.36 eV for Pd, in equilibrium with solid ErAs from the Materials Project, solid ErPd₅As from Alexandria and solid PdCu₃ from the Materials Project. That heat depends on how stable solid ErPd₅As really is, for which only a predicted structure was used. The higher the heat at saturation, the less dissolves.", "With the Cu on Pd, relaxing moves the nearest atoms: 4 As by 0.07 Å inwards on average; 2 Pd by 0.04 Å inwards; 3 Er by 0.04 Å outwards. The Cu ends 0.08 Å off the site, and as nearest neighbours has 4 As at 2.54 to 2.74 Å, 2 Pd at 2.91 Å and 3 Er at 2.98 to 3.11 Å. By the cell's stress and the host's bulk modulus, each atom of Cu would shrink the crystal by 2.1 Å³, or 11% of a mean atom's volume. The Cu has next to no moment.", "On As the Cu would change the volume by −1.1 Å³, and has 4 Pd at 2.55 to 2.65 Å and 5 Er at 2.84 to 2.92 Å.", "Only the neutral solute was calculated. The host's bands only touch or overlap slightly, so the real crystal may have a gap, and a charged solute may then cost less.", "The remaining notes are on the crystal's structure and ground state.", "Learned potentials relaxed some other structures of this formula and put them higher, and DFT didn't calculate them, so one may still be lower.", "The ground state's bands, in r²SCAN, touch or overlap only slightly, and that functional can close a real gap."]}, "run_times": {"this_property": ["Choice of a supercell: 3 s on 16 vCPUs (AMD EPYC).", "Our DFT code, r²SCAN single point, 9 runs: from 11 s (12 atoms, 768 k-points) to 2.4 min (48 atoms, 192 k-points) on 16 vCPUs, summing to 9.4 min.", "Our DFT code, r²SCAN relaxation in a fixed cell, 9 runs (48 atoms, 16 k-points): from 26 s (4 steps) to 2.6 min (6 steps) on 16 vCPUs, summing to 9.9 min.", "Together these used 5.2 vCPU-hours.", "Its runs, timed or not, include those on the perfect crystal, but not any shared ones behind its elements' energies and its competing phases."]}}